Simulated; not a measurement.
{"formula": "ZnGa2Se3S", "space_group": "P1", "property": "piezoelectric response", "method": {"name": "r²SCAN, from the Berry phases and stresses of strained cells, the Born charges and the vibrations at Γ, at 0 K", "program": "dft", "known_error": "In our tests of r²SCAN on three crystals like wurtzite, d₃₃ was 2 to 20% from the measured one, and a soft crystal's coefficients, or those whose electrons' and atoms' parts largely cancel, can be much further off."}, "notes": ["The coefficients are the independent ones of one domain, in Voigt's notation, with x along a and y in the plane of a and b. e is for a held strain, and d for a free crystal. Both change sign in the inverted crystal.", "The remaining notes are on the crystal's structure and ground state.", "The gap in r²SCAN is typically 20 to 30% too narrow, by our tests."], "caution": "Some of these results are doubtful; see the notes after them.", "values": {"largest_longitudinal_e_C_per_m2": 0.1, "largest_longitudinal_d_pC_per_N": 1.3, "largest_shear_d_pC_per_N": 2.4, "size_of_hydrostatic_d_pC_per_N": 0.3, "largest_longitudinal_g_mV_m_per_N": 16.0, "largest_thickness_coupling_k2_percent": 0.1, "largest_shear_thickness_coupling_k2_percent": 0.2, "largest_clamped_film_e31f_C_per_m2": 0.09, "largest_harvesting_figure_GPa": 0.09, "e_C_per_m2": {"e11": -0.01, "e12": -0.01, "e13": 0.0, "e14": -0.06, "e15": -0.04, "e16": 0.0, "e21": -0.01, "e22": 0.02, "e23": 0.01, "e24": 0.0, "e25": -0.06, "e26": -0.01, "e31": -0.01, "e32": 0.0, "e33": -0.02, "e34": 0.02, "e35": -0.01, "e36": -0.09}, "d_pC_per_N": {"d11": -0.3, "d12": 0.1, "d13": 0.1, "d14": -1.5, "d15": -1.1, "d16": 0.1, "d21": -0.4, "d22": 0.5, "d23": -0.1, "d24": 0.1, "d25": -1.5, "d26": -0.3, "d31": 0.0, "d32": 0.2, "d33": -0.3, "d34": 0.6, "d35": -0.2, "d36": -2.3}}, "structure": {"cell": {"a": 5.497, "b": 5.516, "c": 6.636, "alpha": 114.56, "beta": 113.7, "gamma": 90.62}, "sites": [["Zn", "1a", 0, 0, 0], ["Ga", "1a", 0.5117, 0.5116, 0.0023], ["Ga", "1a", 0.7547, 0.2665, 0.51], ["Se", "1a", 0.1374, 0.1189, 0.7362], ["Se", "1a", 0.3802, 0.8766, 0.2702], ["Se", "1a", 0.8995, 0.4077, 0.2699], ["S", "1a", 0.6274, 0.6269, 0.7513]], "relaxed_in": "r²SCAN", "starting_structure": "a calculated one from the Open Quantum Materials Database"}, "ground_state": {"method": "r²SCAN", "program": "dft", "energy_above_hull_meV_per_atom": 4, "magnetic_order": "none"}, "notes_on_the_results": {"notes": ["Elastic constants, with the atoms free and no field: C₁₁ = 68.5, C₁₂ = 32.1, C₁₃ = 35.8, C₂₂ = 67.8, C₂₃ = 35.7, C₃₃ = 73.0, C₄₄ = 39.8, C₅₅ = 39.8 and C₆₆ = 39.0 GPa, among others.", "The longitudinal e is largest in size along (x, y, z) = (0.68, 0.46, 0.56), at −0.10 C/m². Of that, +0.58 comes from the electrons with the atoms held, and −0.68 from the atoms' shifts.", "A plate's most nearly longitudinal thickness vibration has a coupling k² of up to 0.1%, with the plate's normal along (x, y, z) = (0.73, 0.41, 0.55). Along it, the static permittivity with the cell held is 9.5, and the stiffness against stretching is 95 GPa. A shear thickness vibration's k² is up to 0.2%, with the normal along (x, y, z) = (−0.67, 0.08, 0.74). Its motion is along (x, y, z) = (0.14, 0.99, −0.02), with an e of 0.09 C/m² in size and a stiffness at zero field of 39.1 GPa. The static permittivity along that normal is 9.5.", "In a film that its substrate holds in the plane, the transverse coefficient e₃₁,f, which is the charge on its faces for a stretch in the plane, is up to 0.09 C/m² in size, with the film's normal along (x, y, z) = (0.05, 0.05, 1.00). With that normal, e₃₁,f is −0.09 C/m² for a stretch along (x, y, z) = (0.73, 0.68, −0.07), against +0.09 for one across that. Of the −0.09, +0.58 comes from the electrons with the atoms held, and −0.67 from the atoms' shifts. The harvesting figure e₃₁,f²/ε is up to 0.09 GPa, with the normal along (x, y, z) = (0.05, 0.05, 1.00), where the film's relative permittivity is 9.9.", "In size, the largest longitudinal d is 1.3 pC/N, along (x, y, z) = (0.71, 0.43, 0.56). The largest voltage coefficient g of a plate with electrodes on its faces, which is d over the free crystal's permittivity, both along its normal, is 16.0 mV m/N, along (x, y, z) = (0.71, 0.44, 0.54). The largest shear coefficient of any cut is 2.4 pC/N in size, with the field along (x, y, z) = (0.15, 0.73, 0.67), and the shear in a plane that contains the field. The hydrostatic coefficient, which is the polarisation that an equal pressure on all sides gives, is 0.3 pC/N in size.", "The electrons' and the atoms' parts largely cancel, so e and the figures that follow from it are rough."]}, "run_times": {"this_property": ["r²SCAN DFPT Γ-point phonons, permittivity and Born charges with their ground state (7 atoms, 100 k-points, further k-points of its own for the field's response): 63 s on 16 vCPUs (AMD EPYC).", "r²SCAN single point with Berry-phase polarisation, 13 runs (7 atoms, 100 k-points): 19 to 25 s each on 4 vCPUs (AMD EPYC), summing to 4.5 min.", "Together these used 35 vCPU-minutes."]}}